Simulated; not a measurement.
{"formula": "K2UOS3", "space_group": "Immm", "property": "effective masses", "method": {"name": "r²SCAN+rVV10 without spin–orbit coupling or phonons, as the bare bands' conductivity masses, averaged over each edge's carriers at 300 K", "program": "The DFT code and BoltzTraP2 26.3.1"}, "notes": ["A carrier's mass is the harmonic mean over directions.", "The distance to the next band is the least at one k-point, among the states within 0.1 eV of the edge.", "Values are capped at 50 mₑ. A heavier mass is only rough, and the interpolation's noise can make it far too light.", "In reality an actinide's 5f bands are much changed by spin–orbit coupling and by correlation, which are left out, so the figures for any edge that is made of them are only a rough guide.", "Coordinates of k are in the reciprocal axes of the conventional cell.", "The remaining notes are on the crystal's structure and ground state.", "With spin–orbit coupling a gap in r²SCAN+rVV10 is usually too narrow, so it needn't be nearer the real one than the gap without."], "caution": "Some of these results are doubtful; see the notes after them.", "values": {"electron_mass_mₑ": 4.8, "electron_masses_by_direction_mₑ": {"along b": 2.5, "along a": 4.4, "along c": "over 50"}, "electron_density_of_states_mass_mₑ": 7.4, "effective_density_of_conduction_states_at_300_K_per_cm3": 5e+20, "conduction_bottom_at": "zone-boundary point k = (0.5, 0.5, 0)", "distance_to_the_next_conduction_band_eV": 0.0, "hole_mass_mₑ": 1.4, "hole_masses_by_direction_mₑ": {"along b": 0.51, "along c": 8.4, "along a": 14}, "hole_density_of_states_mass_mₑ": 3.8, "effective_density_of_valence_states_at_300_K_per_cm3": 1.9e+20, "valence_top_at": "zone-boundary point k = (0.5, 0.5, 0)", "distance_to_the_next_valence_band_eV": 0.41}, "structure": {"cell": {"a": 4.155, "b": 5.216, "c": 16.35}, "sites": [["K", "4i", 0, 0, 0.3464], ["U", "2a", 0, 0, 0], ["O", "2b", 0, 0.5, 0.5], ["S", "2d", 0.5, 0, 0.5], ["S", "4i", 0, 0, 0.1517]], "relaxed_in": "r²SCAN+rVV10", "starting_structure": "a calculated one from the Alexandria database"}, "ground_state": {"method": "r²SCAN+rVV10", "program": "dft", "energy_above_hull_meV_per_atom": 51, "magnetic_order": "none"}, "notes_on_the_results": {"notes": ["Electrons, whose edge lies at the zone-boundary point k = (0.5, 0.5, 0): 2.47 mₑ along b, 4.43 along a and over 2200 along c, with a harmonic mean of 4.75. Their density-of-states mass, with all bands and valleys, is 7.37 mₑ. At the edge's own wavevector, the next band lies 0.05 eV higher. Among the states within 0.1 eV of the edge, that vertical distance falls to zero.", "The remaining notes are on the crystal's structure and ground state.", "At its size, the gap in r²SCAN+rVV10 is typically 20 to 40% too narrow, by our tests, and can be under half the real one."], "on_the_method": {"known_error": "We have no test on bands as narrow as its electrons', whose masses depend strongly on the functional, and whose real carriers often hop as small polarons."}}, "run_times": {"this_property": ["r²SCAN+rVV10 single point with band energies, 2 runs (7 atoms, 120 k-points): 10 s (bands at 1 k-point) and 16 s (bands at 59 k-points) on 4 vCPUs (AMD EPYC).", "r²SCAN+rVV10 single point with band energies, 5 runs (7 atoms, 120 k-points): from 8 s (bands at 145 k-points) to 11 s (bands at 320 k-points) on 16 vCPUs (AMD EPYC), summing to 47 s.", "BoltzTraP2, band interpolation and Boltzmann transport (7 atoms, 6 bands, 657 irreducible k-points): 22 s on 4 vCPUs (Intel Xeon).", "Together these used 16 vCPU-minutes."]}}